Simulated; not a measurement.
{"step": "AlH2(acac)* → AlH2* + acac*", "abbreviations": {"acac": "acetylacetonate, C5H7O2"}, "face": "Rh(111)", "about": "Part of a network of reactions for the thermal atomic layer deposition of Rh on itself. The slab was cut from the crystal at rev-vdW-DF2's lattice (a = 3.811 Å), and is 6.6 Å thick, with its lowest 50% of atoms held. In rev-vdW-DF2's tests of this slab with Cl, CO and an adatom, a finer k-mesh than the energies' moved an energy of adsorption by up to 0.01 eV (0.6%), a wider cell (where the site was the same) by 0.04 eV (2.1%), and more held layers by 0.06 eV (3.0%), where the percentages are of those energies' mean size. The clean slab has no moment in rev-vdW-DF2, but r²SCAN+rVV10 has a magnetic state that is 3 meV an atom lower, which isn't used.", "method": "Plane-wave PAW DFT in our DFT code. rev-vdW-DF2 made the structures and vibrations, from starts that learned potentials proposed, and r²SCAN+rVV10, optB88-vdW and RPBE are single points on those structures. optB88-vdW is close kin to rev-vdW-DF2, so their agreement shows little, and RPBE has no dispersion, so it binds large fragments too weakly. A star marks what is adsorbed. Each fragment is alone in its cell on a clean face, where a film that grows is crowded and rough. Energies are electronic, with no zero-point energy unless they say so. The slab is Rh64, with its lowest 32 atoms held, in a cell of 1.01 nm² by 25 Å, with a dipole correction. Its k-mesh is 2×2 shifted for structures and 3×3 shifted for energies, which are extrapolated from a Gaussian smearing of 0.2 eV. Each energy had a search for lower electronic states. rev-vdW-DF2's also tested for a magnet, and the other methods have spin only where it found one. Reactants and products are each at their lowest found, and apart, from runs that aren't among those timed here.", "search": "The learned potential PET-MAD began 64 scans, and refined the lowest. Another learned potential climbed from 32 copies of the lowest tops.", "known_errors": ["Against 9 binding energies of H, O and small molecules on Ru, Rh and Ir, derived from measurements, the mean absolute error was 0.33 eV (29% of the mean size) in rev-vdW-DF2, 0.49 (43%) in r²SCAN+rVV10, 0.33 (29%) in optB88-vdW and 0.29 (25%) in RPBE. In rev-vdW-DF2, all of them were too strong. RPBE's error is mostly that of NH₃ and two alkanes, which it binds too weakly or not at all. In rev-vdW-DF2, 7 differences between them of over 0.2 eV (0.61 on average) were 25% off, and 100% had the right sign. So rev-vdW-DF2 missed our pass mark (0.2 eV and 25%, with differences under 50% off and 85% right in sign). Trends between faces are barely tested. No measured case had a halogen, a precursor or a large ligand, or was on Mo or a compound.", "In all 26 whole reactions that were checked against tabulated enthalpies (of metal halides, carbonyls and RuO₄), all four methods put the way from the gaseous precursor to the film too far uphill, by a mean 1.6 to 1.9 eV a molecule (47% to 57% of the mean size). Their spread doesn't show this error, and how it's shared among the steps is unknown.", "A random 162 steps were searched again on PET-MAD alone, about three times as hard and from another seed. In rev-vdW-DF2 its top was over 0.1 eV lower (about 14% of a typical barrier) in 24, and that much higher in 11. Only 10 of the lower ones were converged saddles that lead to the products, and those were at most 0.5 eV lower.", "As a test of the program alone, VASP made r²SCAN+rVV10 single points on the same structures for 1099 steps of smaller fragments without spin. Its barriers differed from our DFT code's by a mean 0.004 eV (0.6% of their mean size), and by at most 0.03."], "outcome": "Its barrier is unknown, which doesn't show that the step is slow. DFT converged no saddle on the lowest proposed path, and gave no sound estimate of its top.", "reaction_energy_eV": {"rev-vdW-DF2": 0.58, "r²SCAN+rVV10": 0.75, "optB88-vdW": 0.57, "RPBE": 0.54, "range": "0.21 eV, 34% of their mean size (0.18 eV without RPBE)", "signs": "agree"}, "notes_on_the_results": {"doubts": ["AlH2* is 0.18 eV higher in rev-vdW-DF2 in the lowest pose found with no bond past the usual limit."]}, "run_times": ["a search for a fragment's poses with the learned potential PET-MAD (81 atoms): 876 s on 16 vCPUs (AMD EPYC).", "a search for a step's saddles with the learned potential PET-MAD (81 atoms): 6,670 s on 16 vCPUs (Intel Xeon).", "rev-vdW-DF2 search for a saddle and its ends in our DFT code, with the learned potential PET-MAD choosing the steps (81 atoms): 1,214 s on 16 vCPUs (Intel Xeon).", "rev-vdW-DF2 relaxation of a slab in our DFT code (64 atoms): 27 s on 16 vCPUs (AMD EPYC).", "rev-vdW-DF2 single point on a slab in our DFT code, with a search for lower electronic states, 2 runs (64 atoms): 18 to 247 s each on 16 vCPUs (AMD EPYC).", "r²SCAN+rVV10 single point on a slab in our DFT code, with a search for lower electronic states (64 atoms): 101 s on 16 vCPUs (AMD EPYC).", "optB88-vdW single point on a slab in our DFT code, with a search for lower electronic states (64 atoms): 40 s on 16 vCPUs (AMD EPYC).", "RPBE single point on a slab in our DFT code, with a search for lower electronic states (64 atoms): 29 s on 16 vCPUs (AMD EPYC).", "searches for saddles and their ends with a learned potential, and not DFT (81 atoms): 46 s on one shared H100.", "rev-vdW-DF2 relaxation of a held top in our DFT code, with the learned potential PET-MAD choosing the steps (81 atoms): 247 s on 16 vCPUs (Intel Xeon)."]}